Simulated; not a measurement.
{"formula": "Y2Mo3O12", "space_group": "P-42_1m", "property": "point defect", "of": {"defect": "Eu on Y's site"}, "method": {"name": "HSE06 supercell at one k-point, with the atoms held where r²SCAN left them after a search in PBEsol, and corrected for its size", "program": "VASP 6.6.1, with our DFT code for the band gap and the permittivities, and pydefect 0.10.1 for the correction", "known_error": "Levels of a 4f shell weren't checked against measurement, but in r²SCAN Eu's lay 1.1 and 2.9 eV nearer the valence band, in two crystals, than an empirical model of spectra puts them."}, "notes": ["Charges from +2 to −2 were calculated, in a supercell of 68 atoms whose images lie 10.4 Å apart. There, at one mean-value k-point, away from Γ, VASP relaxed 17 defect structures with PBEsol, and then, with r²SCAN, the best at each charge that the defect held. A relaxation stops, often at its first step in the second functional, once it is predicted to gain under 4 meV more in the first or 8 meV in the second, and that gain is counted. One that runs out of steps may have up to 50 meV left. The size correction (after Kumagai and Oba) uses a static permittivity of 8.0 to 8.3 by axis.", "VASP then ran HSE06 on four of the defect's structures and on the perfect cell, with the atoms held. Those are the states that were stable in r²SCAN or might become so, with any other spin that lay lowest in PBEsol but that neither of the two could hold, and the hybrid hasn't tested any other charge. The valence-band top is the perfect cell's highest level, moved by r²SCAN's step from its k-point to the true top, and the gap of 5.0 eV is HSE06's by our DFT code.", "Each charge's spin was set by Hund's rule. An electron that might trap itself beside it wasn't sought.", "The remaining notes are on the crystal's structure and ground state.", "A real form can lie above another if it is made at high pressure or temperature. DFT can also misrank two forms, as r²SCAN puts rutile above anatase, and hcp Co above bcc.", "In a wide-gap oxide of Ti, V, Nb, Ta, Mo or W, the gap in r²SCAN is typically 0 to 15% below the measured edge of absorption, by our tests."], "caution": "Some of these results are doubtful; see the notes after them.", "structure": {"cell": {"a": 7.366, "c": 10.569}, "sites": [["Y", "4e", 0.1865, 0.6865, 0.2615], ["Mo", "2a", 0, 0, 0], ["Mo", "4e", 0.2069, 0.7069, 0.6444], ["O", "4e", 0.1946, 0.6946, 0.4789], ["O", "4e", 0.3734, 0.8734, 0.6904], ["O", "8f", 0.0045, 0.225, 0.704], ["O", "8f", 0.0407, 0.8095, 0.0967]], "relaxed_in": "r²SCAN", "starting_structure": "a calculated one from the Materials Project"}, "values": {"stable_charges": null, "transition_levels": null}, "ground_state": {"method": "r²SCAN", "program": "our DFT code", "energy_above_hull_meV_per_atom": 8, "magnetic_order": "none"}, "notes_on_the_results": {"notes": ["Its levels in HSE06 aren't settled, since not every run finished soundly.", "Counting from the valence-band top, the study from r²SCAN's energies, in the same gap, has (0/−1) at 3.63 eV.", "These further numbers aren't settled. By HSE06's own states, at +2, 0 and −1, (+2/0) lies 0.03 eV above the valence-band top, and (0/−1) lies 0.75 eV below the conduction-band bottom.", "The remaining notes are on the crystal's structure and ground state.", "The crystal lies 8 meV per atom above another structure of this formula, one built by analogy with a form of Sm₂Mo₃O₁₂, in space group C2/c."]}, "run_times": {"this_property": ["Our DFT code, r²SCAN single point (34 atoms, 3×3×3 k-mesh): 24 s on 4 vCPUs (Intel Xeon).", "Our DFT code, HSE06 single point with band energies (34 atoms, 8 k-points, bands at 1 k-point): 2.3 min on 16 vCPUs (Intel Xeon).", "Our DFT code, r²SCAN single point with band energies (34 atoms, 32 k-points, bands at 4 k-points): 42 s on 4 vCPUs (Intel Xeon).", "Our DFT code, r²SCAN DFPT Γ-point phonons, permittivity and Born charges with their ground state (34 atoms, 3×3×3 k-mesh, further k-points of its own for the field's response): 1.7 min on 16 vCPUs (AMD EPYC).", "pydefect, finite-size charge corrections, 19 runs: 2 to 4 s each on 4 vCPUs, summing to 45 s.", "Its runs, timed or not, include those on the perfect crystal, and the semilocal search for the defect's structures."]}}